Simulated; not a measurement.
{"formula": "Ba4TeS3", "space_group": "Cmmm", "property": "relaxed structure and formation energy", "method": {"name": "r²SCAN+rVV10", "program": "dft", "known_error": "On compounds with a large volume per atom in our tests, it missed measured formation enthalpies by 0.06 eV per atom and volumes by 1.7% on average. Its competing phases and elements may have used any of our builds. Put on one zero, their energies agreed within 0.13 meV per atom in nine of ten, but about one magnetic run in fifty ended in another state."}, "notes": ["A learned potential took the relaxation's first steps, and DFT finished it. No distortion of lower symmetry was looked for, except any that an order of spins or orbitals brings, so the crystal may be unstable against one.", "The values with spin–orbit coupling rest on a further run, with no atom moved. All the others leave it out.", "The hull is built from a list of measured and predicted phases of these elements, in the same method. Most of those were relaxed by a learned potential and then loosely by DFT, which in a few left the potential's cell as it was.", "A label such as Ba1 counts that element's sites, in the structure's order.", "The formation energy is relative to bcc Ba, trigonal Te and orthorhombic S₈.", "Our list of phases has no other structure of this formula, so none was compared.", "The gap in r²SCAN+rVV10 is typically 20 to 30% too narrow, by our tests.", "With spin–orbit coupling a gap in r²SCAN+rVV10 is usually too narrow, so it needn't be nearer the real one than the gap without."], "values": {"formation_energy_eV_per_atom": -2.323, "energy_above_hull_meV_per_atom": 41, "cohesive_energy_eV_per_atom": 4.9, "band_gap_eV": 2.07, "gap_is_direct": true, "least_direct_gap_eV": 2.07, "density_g_per_cm3": 4.56, "volume_Å3_per_atom": 35.19, "magnetic_order": "none", "formation_energy_with_spin_orbit_eV_per_atom": -2.322, "band_gap_with_spin_orbit_eV": 1.93, "least_direct_gap_with_spin_orbit_eV": 1.93, "dimensions_of_bonding": 3, "is_polar": false, "nearest_neighbours_Å": {"Ba–S": 3.18, "Ba–Te": 3.37}, "neighbours": {"Ba1": "4 S (2 at 3.18 and 2 at 3.28 Å) and 2 Te at 3.38 Å [BaS₄Te₂ octahedron, angles 86 to 94°]", "Ba2": "5 S (1 at 3.18 and 4 at 3.28 Å) and 1 Te at 3.37 Å [BaS₅Te octahedron]", "Te": "6 Ba (2 at 3.37 and 4 at 3.38 Å)", "S1": "6 Ba at 3.18 Å", "S2": "6 Ba at 3.28 Å"}, "lowest_mixture_of_other_formulas": [{"formula": "BaS", "space_group": "Fm-3m", "share_of_atoms": 0.75, "formation_energy_eV_per_atom": -2.448, "structure_is_from": "the Materials Project"}, {"formula": "BaTe", "space_group": "Fm-3m", "share_of_atoms": 0.25, "formation_energy_eV_per_atom": -2.114, "structure_is_from": "the Materials Project"}], "energy_above_that_mixture_meV_per_atom": 41}, "structure": {"cell": {"a": 9.276, "b": 13.112, "c": 4.629}, "sites": [["Ba", "4g", 0.2345, 0, 0], ["Ba", "4j", 0, 0.2426, 0.5], ["Te", "2c", 0.5, 0, 0.5], ["S", "2d", 0, 0, 0.5], ["S", "4e", 0.25, 0.25, 0]], "relaxed_in": "r²SCAN+rVV10", "before_relaxation": {"source": "a calculated one from the Alexandria database", "space_group": "Cmmm", "cell": {"a": 9.383, "b": 13.252, "c": 4.67}, "sites": [["Ba", "4g", 0.2347, 0, 0], ["Ba", "4j", 0, 0.2428, 0.5], ["Te", "2c", 0.5, 0, 0.5], ["S", "2d", 0, 0, 0.5], ["S", "4e", 0.25, 0.25, 0]]}}, "notes_on_the_results": {"notes": ["Through its 2 Te and 4 S, Ba1 shares edges with 12 Ba, and corners with 6 Ba (Ba–S/Te–Ba 180°). Through its 1 Te and 5 S, Ba2 shares edges with 12 Ba, and corners with 6 Ba (Ba–S/Te–Ba 180°).", "The relaxed crystal is itself among the listed phases, one from Alexandria.", "No moments survive from a start with parallel spins.", "The band gap is direct, at Γ."]}, "run_times": {"relaxation_and_ground_state": ["The learned potential PET-MAD, first guess at the structure, which DFT may not use (8 atoms): 10 s on 4 vCPUs (AMD EPYC).", "r²SCAN+rVV10 single point, 2 runs (8 atoms): 7 s (24 k-points) and 10 s (32 k-points, spin-polarised) on 4 vCPUs (AMD EPYC).", "r²SCAN+rVV10 relaxation (8 atoms, 32 k-points, 5 steps): 14 s on 4 vCPUs (AMD EPYC).", "r²SCAN+rVV10 relaxation (8 atoms, 128 k-points, 3 steps): 9 s on 16 vCPUs (AMD EPYC).", "r²SCAN+rVV10 single point with band energies (8 atoms, 32 k-points, bands at 79 k-points): 9 s on 16 vCPUs (AMD EPYC).", "r²SCAN+rVV10 single point with band energies (8 atoms, 32 k-points, bands at 22 k-points): 11 s on 4 vCPUs (AMD EPYC).", "r²SCAN+rVV10+SOC single point with band energies, 2 runs (8 atoms, 24 k-points): 11 s (bands at 10 k-points) and 17 s (with a search for the band edges over many further k-points) on 16 vCPUs (AMD EPYC).", "Together these used 16 vCPU-minutes."]}}